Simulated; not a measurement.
{"formula": "GaAl2As3", "space_group": "Cc", "property": "point defect", "of": {"defect": "Al on Ga's site"}, "method": {"name": "r²SCAN supercell at one k-point, searched from several starting structures in PBEsol, corrected for its size, and set against HSE06's band edges", "program": "VASP 6.6.1, with our DFT code for the band edges and the permittivity, and pydefect 0.10.1 for the correction", "known_error": "This sort of defect wasn't checked systematically, but donors' levels deeper than 0.1 eV were 0.4 eV from measured ones on average, and anion vacancies' 0.6 eV; formation energies were 0.5 eV off for Schottky and Frenkel pairs, nearly all in halides, and a like calculation of neutral oxygen vacancies was 0.8 eV off."}, "notes": ["An electron that might trap itself beside it wasn't sought. Only the nearest neighbours are listed, so longer bonds may be left out.", "The remaining notes are on the crystal's structure and ground state.", "The gap in r²SCAN is typically 20 to 30% too narrow, by our tests."], "values": {"host_band_gap_eV": 2.08, "stable_charges": [0], "transition_levels": [], "formation_energy_with_fermi_level_at_valence_band_top_eV": {"0": 0.0}, "formation_energy_with_fermi_level_in_mid_gap_eV": 0.0, "growth_for_these_energies": {"favours_the_defect": "most", "chemical_potentials_from_elements_at_0_K_eV": {"Al": -0.34, "Ga": 0.0}, "in_equilibrium_with": ["solid AlAs from the Materials Project", "solid GaAs from the Materials Project"]}}, "structure": {"cell": {"a": 6.948, "b": 12.043, "c": 6.948, "beta": 109.41}, "sites": [["Ga", "4a", 0, 0.0831, 0], ["Al", "4a", 0.0001, 0.2499, 0.4999], ["Al", "4a", 0.4993, 0.0834, 0.4999], ["As", "4a", 0.3745, 0.4166, 0.1248], ["As", "4a", 0.3749, 0.2501, 0.6251], ["As", "4a", 0.3752, 0.0834, 0.125]], "relaxed_in": "r²SCAN", "starting_structure": "a calculated one from the Alexandria database"}, "ground_state": {"method": "r²SCAN", "program": "our DFT code", "energy_above_hull_meV_per_atom": 3, "magnetic_order": "none"}, "notes_on_the_results": {"notes": ["Charges from +2 to −2 were calculated, in a supercell of 48 atoms whose images lie 10.6 Å apart. There, at one mean-value k-point, away from Γ, VASP relaxed 14 defect structures with PBEsol, and then, with r²SCAN, the best at each charge that the defect held. A relaxation stops, often at its first step in the second functional, once it is predicted to gain under 4 meV more in the first or 8 meV in the second, and that gain is counted. One that runs out of steps may have up to 50 meV left. The size correction (after Kumagai and Oba) uses a static permittivity of 11.2.", "Aligned by the mean electrostatic potential, HSE06's valence-band top lies 0.21 eV below r²SCAN's, and its conduction-band bottom 0.08 eV above r²SCAN's, whose gap is 1.79 eV with the supercell's settings. Unless it is said below, a deep level stays put while those edges move, so its depth changes by that edge's shift.", "The defect is neutral at every Fermi level, with no level in the gap.", "At a charge of 0, it has 4 As at 2.46 Å, where Ga had 4 As at 2.46 Å.", "These energies put the crystal 3 meV per atom above its competing phases of other formulas, which is within the functional's error, so it is taken as level with them, which narrows the chemical potentials' range or fixes them."]}, "run_times": {"this_property": ["Our DFT code, r²SCAN single point (12 atoms, 36 k-points): 12 s on 4 vCPUs (AMD EPYC).", "Our DFT code, HSE06 single point with band energies (12 atoms, 36 k-points, bands at 1 k-point): 69 s on 16 vCPUs (AMD EPYC).", "Our DFT code, r²SCAN single point with band energies (12 atoms, 80 k-points, bands at 4 k-points): 15 s on 4 vCPUs (AMD EPYC).", "Our DFT code, r²SCAN DFPT Γ-point phonons, permittivity and Born charges with their ground state (12 atoms, 4×4×4 k-mesh, 6×6×6 k-mesh for the density and further k-points of its own for the field's response): 83 s on 16 vCPUs (AMD EPYC).", "pydefect, finite-size charge corrections, 11 runs: 2 to 3 s each on 4 vCPUs (AMD EPYC), summing to 23 s.", "Its runs, timed or not, include those on the perfect crystal, and any on an element, but not those behind its hull of competing phases."]}}